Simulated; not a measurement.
{"material": "RuGa on α-Ga₂O₃(11-20)", "family": "contacts to zinc oxide and gallium oxide", "design": {"semiconductor": "alpha-Ga2O3", "face": "(11-20)", "contact": "RuGa"}, "name": "RuGa on α-Ga₂O₃(11-20)", "semiconductor": "alpha-Ga2O3", "semiconductor_face": "(11-20)", "contact": "RuGa", "contact_structure": "relaxed from COD 1523920", "contact_space_group": "Pm-3m", "spin": "none, so any magnetic order is left out", "terminating_element": null, "segregated_element": null, "method": "Periodic cells of alternating semiconductor and contact, each with two interfaces and its own orientation of the contact, which takes the strain. The learned potential PET-MAD chose each cell's endings and arrangement. Our DFT code then relaxed all but the semiconductor's middle in r²SCAN (PAW, 480 eV). A barrier joins r²SCAN's Fermi level to the bulk's HSE06 band edges through the electrostatic potential in that middle, with spin–orbit coupling in the valence edge. It and the interface energy are means of the cell's two interfaces. The interface energy is against the bulk semiconductor and the strained contact, whose strain energy is the learned potential's, at the chemical potentials given, which are in the middle of any range that is left free, and against the pure element for any added atoms. That with no reservoir has each cell at the potentials that favour it least, of those that the two crystals allow. A relaxation has settled once its forces are under 0.12 eV/Å and the next step promises under 0.03 eV, or once they are under 0.35 eV/Å and two steps have gained under 0.03 eV.", "check_against_measurements": {"summary": "This method failed its comparison with measurements on such contacts. Against published electron barriers of 28 contacts on ZnO and β-Ga₂O₃, it was 0.57 eV off (root mean square), and 0.28 eV too low on average. The difference between two contacts was 0.75 eV off, which is worse than the 0.25 eV of predicting none, as it makes barriers vary with the metal far more than measured ones do. Compounds and interface energies are unchecked. That comparison came before the search was made to favour stoichiometric faces, and a rerun of most of its cases was still worse than predicting none. The calculated gaps of ZnO and β-Ga₂O₃ are only 2.50 and 4.19 eV, against a measured 3.35 (as quoted in Allen's thesis, University of Canterbury, 2008) and 4.88 (as quoted by Mock et al., Physical Review B 96, 245205, 2017), so hole barriers are probably too low. So these values are this method's, and aren't known to be a real contact's.", "properties": {}}, "notes": ["with one cell, the barrier is that of the arrangement found, and another search could give a different one", "every interface is clean and at 0 K; the search lets the outer 3 to 4 Å of each crystal mix, which for a reactive metal can take up most or all of the contact, as that may be only 11 Å thick", "the search is short and can miss the lowest arrangement, and the barriers have no image lowering or band bending", "the k-mesh is shifted to leave out the zone's centre, so states at a band's very edge aren't sampled; a negative barrier means that the Fermi level lies in the band, and its size is rough", "VASP supplied the band edges' small steps from the k-mesh to the true extrema, and the spin–orbit shift", "in choosing the cells, any more or less O than a stoichiometric face has was priced at whichever end of the semiconductor's range of chemical potentials favours it least"], "electron_barrier_eV": 0.55, "hole_barrier_eV": 4.07, "hse06_band_gap_eV": 4.62, "interface_energy_J_per_m2": 1.19, "interface_energy_with_no_reservoir_J_per_m2": 1.46, "values_are": "means over the cells", "cells_without_a_result": 0, "barrier_standard_error_eV": 0.27, "barrier_standard_error_is": "from the 0.27 eV by which such a contact's cells usually scatter", "chemical_potentials_against_the_elements_eV": {"Ga": -0.32, "O": -3.23, "Ru": -0.32}, "cells": [{"contact_face": "(110)", "contact_strains_percent": [5.7, -4.0], "area_angstrom2": 38.7, "formula": "Ga58O57Ru16", "electron_barrier_eV": 0.55, "hole_barrier_eV": 4.07, "interface_energy_J_per_m2": 1.19, "rough_electron_barriers_at_the_semiconductors_upper_and_lower_faces_from_the_field_in_its_middle_eV": [0.79, 0.31], "k_mesh": [6, 4, 1], "largest_force_eV_per_angstrom": 0.07, "relaxation_settled": true, "thickest_mixed_layer_angstrom": 0.0, "contact_atoms": 37, "contact_atoms_over_3.6_angstrom_from_the_semiconductors": 25, "structure_from_the_learned_potential": {"lattice_angstrom": [[5.325, 0.0, 0.0], [0.659, 7.264, 0.0], [0.179, 3.495, 38.015]], "species": ["Ga", "Ga", "Ru", "Ru", "Ga", "Ru", "Ru", "Ga", "Ga", "Ga", "O", "O", "O", "Ga", "Ga", "Ga", "Ga", "O", "O", "O", "O", "O", "O", "Ga", "Ga", "Ga", "Ga", "O", "O", "O", "O", "O", "O", "Ga", "Ga", "Ga", "Ga", "O", "O", "O", "O", "O", "O", "Ga", "Ga", "Ga", "Ga", "O", "O", "O", "O", "O", "O", "Ga", "Ga", "Ga", "Ga", "O", "O", "O", "O", "O", "O", "Ga", "Ga", "Ga", "Ga", "O", "O", "O", "O", "O", "O", "Ga", "Ga", "Ga", "Ga", "O", "O", "O", "O", "O", "O", "Ga", "Ga", "Ga", "Ga", "O", "O", "O", "O", "O", "O", "Ga", "Ga", "Ga", "Ga", "O", "O", "O", "O", "O", "O", "Ga", "Ga", "Ga", "Ga", "Ru", "Ru", "Ru", "Ga", "Ga", "Ga", "Ru", "Ga", "Ru", "Ga", "Ru", "Ga", "Ru", "Ga", "Ru", "Ga", "Ru", "Ga", "Ru", "Ga", "Ru", "Ga", "Ru", "Ga"], "cartesian_positions_angstrom": [[2.628, 6.59, -16.157], [0.29, 1.875, -16.141], [3.069, 1.873, -16.104], [5.187, 6.626, -16.079], [4.118, 4.239, -16.036], [1.452, 4.24, -15.974], [1.149, 0.606, -14.23], [0.861, 5.595, -14.0], [1.986, 2.889, -13.993], [3.704, 0.574, -13.981], [2.653, 3.391, -12.27], [5.623, 5.199, -12.208], [4.014, 0.632, -12.033], [0.855, 0.747, -11.857], [1.812, 4.674, -11.206], [4.332, 6.217, -11.14], [3.897, 2.577, -11.075], [2.401, 6.496, -10.762], [0.299, 1.983, -10.515], [3.877, 4.408, -10.372], [2.925, 1.789, -9.691], [5.182, 6.61, -9.507], [1.223, 4.343, -9.477], [1.41, 2.52, -8.823], [1.702, 6.207, -8.765], [4.641, 4.649, -8.658], [4.304, 1.042, -8.643], [0.903, 0.717, -8.061], [4.829, 2.874, -7.99], [3.157, 5.479, -7.788], [5.809, 5.454, -7.241], [2.143, 2.914, -7.049], [3.533, 0.695, -6.973], [1.95, 4.668, -6.245], [1.636, 1.066, -6.241], [4.333, 6.209, -6.205], [4.016, 2.585, -6.218], [3.863, 4.355, -5.508], [2.427, 6.551, -5.51], [5.493, 1.816, -5.284], [2.828, 1.823, -4.742], [1.194, 4.338, -4.524], [5.108, 6.552, -4.504], [1.357, 2.582, -3.738], [4.298, 1.05, -3.738], [4.627, 4.682, -3.738], [1.687, 6.214, -3.738], [0.873, 0.713, -2.982], [4.781, 2.919, -2.982], [3.157, 5.448, -2.76], [5.819, 5.448, -2.225], [3.536, 0.713, -2.003], [2.119, 2.919, -2.003], [4.349, 6.214, -1.246], [1.965, 4.682, -1.246], [1.635, 1.05, -1.246], [4.019, 2.582, -1.246], [3.865, 4.345, -0.489], [2.449, 6.551, -0.489], [5.49, 1.816, -0.267], [2.827, 1.816, 0.267], [1.203, 4.345, 0.489], [5.111, 6.551, 0.489], [1.357, 2.582, 1.246], [4.298, 1.05, 1.246], [4.627, 4.682, 1.246], [1.687, 6.214, 1.246], [0.873, 0.713, 2.003], [4.781, 2.919, 2.003], [3.157, 5.448, 2.225], [0.494, 5.448, 2.76], [3.536, 0.713, 2.982], [2.119, 2.919, 2.982], [4.349, 6.214, 3.738], [1.965, 4.682, 3.738], [1.635, 1.05, 3.738], [4.019, 2.582, 3.738], [3.863, 4.343, 4.511], [2.45, 6.553, 4.51], [5.49, 1.814, 4.739], [2.825, 1.815, 5.274], [1.205, 4.351, 5.495], [5.108, 6.548, 5.493], [1.352, 2.582, 6.227], [4.297, 1.049, 6.23], [1.687, 6.215, 6.226], [4.623, 4.686, 6.232], [4.779, 2.923, 7.009], [0.87, 0.708, 7.013], [3.155, 5.45, 7.24], [5.814, 5.451, 7.764], [2.102, 2.91, 7.997], [3.546, 0.721, 8.002], [3.994, 2.585, 8.71], [1.957, 4.697, 8.716], [1.649, 1.033, 8.72], [4.368, 6.206, 8.75], [3.866, 4.327, 9.498], [2.457, 6.551, 9.505], [5.479, 1.805, 9.734], [2.795, 1.804, 10.304], [1.22, 4.392, 10.476], [5.086, 6.524, 10.518], [1.277, 2.618, 11.177], [4.355, 1.042, 11.211], [4.464, 4.644, 11.27], [1.854, 6.159, 11.276], [4.888, 2.895, 13.12], [0.874, 0.428, 13.259], [3.206, 5.309, 13.365], [2.234, 2.94, 13.518], [3.512, 0.408, 13.534], [0.537, 5.3, 13.555], [1.325, 4.091, 15.601], [4.011, 4.089, 15.482], [2.87, 1.693, 15.576], [0.196, 1.692, 15.46], [5.068, 6.527, 15.6], [2.389, 6.536, 15.491], [4.748, 2.89, 17.648], [2.089, 2.89, 17.702], [0.986, 0.479, 17.64], [3.648, 0.472, 17.677], [3.196, 5.315, 17.653], [0.536, 5.317, 17.693], [2.858, 1.653, 19.768], [0.206, 1.68, 19.798], [5.096, 6.552, 19.77], [2.412, 6.529, 19.793], [1.304, 4.103, 19.784], [3.97, 4.101, 19.793]]}, "structure_relaxed_in_r2scan": {"lattice_angstrom": [[5.325, 0.0, 0.0], [0.659, 7.264, 0.0], [0.174, 3.417, 38.004]], "species": ["Ga", "Ga", "Ru", "Ru", "Ga", "Ru", "Ru", "Ga", "Ga", "Ga", "O", "O", "O", "Ga", "Ga", "Ga", "Ga", "O", "O", "O", "O", "O", "O", "Ga", "Ga", "Ga", "Ga", "O", "O", "O", "O", "O", "O", "Ga", "Ga", "Ga", "Ga", "O", "O", "O", "O", "O", "O", "Ga", "Ga", "Ga", "Ga", "O", "O", "O", "O", "O", "O", "Ga", "Ga", "Ga", "Ga", "O", "O", "O", "O", "O", "O", "Ga", "Ga", "Ga", "Ga", "O", "O", "O", "O", "O", "O", "Ga", "Ga", "Ga", "Ga", "O", "O", "O", "O", "O", "O", "Ga", "Ga", "Ga", "Ga", "O", "O", "O", "O", "O", "O", "Ga", "Ga", "Ga", "Ga", "O", "O", "O", "O", "O", "O", "Ga", "Ga", "Ga", "Ga", "Ru", "Ru", "Ru", "Ga", "Ga", "Ga", "Ru", "Ga", "Ru", "Ga", "Ru", "Ga", "Ru", "Ga", "Ru", "Ga", "Ru", "Ga", "Ru", "Ga", "Ru", "Ga", "Ru", "Ga"], "cartesian_positions_angstrom": [[2.635, 6.626, -16.129], [0.256, 1.94, -16.13], [3.056, 1.935, -16.086], [5.177, 6.673, -16.071], [4.11, 4.292, -16.026], [1.439, 4.28, -15.988], [1.115, 0.659, -14.232], [0.844, 5.635, -14.008], [1.96, 2.933, -13.995], [3.677, 0.607, -13.979], [2.615, 3.394, -12.242], [5.605, 5.232, -12.184], [3.977, 0.66, -11.975], [0.812, 0.759, -11.853], [1.79, 4.685, -11.198], [4.323, 6.22, -11.116], [3.851, 2.547, -11.068], [2.382, 6.487, -10.697], [0.238, 1.932, -10.398], [3.873, 4.393, -10.351], [2.908, 1.801, -9.64], [5.163, 6.592, -9.464], [1.216, 4.338, -9.453], [1.397, 2.518, -8.811], [1.716, 6.212, -8.781], [4.645, 4.646, -8.659], [4.318, 1.053, -8.654], [0.902, 0.704, -8.02], [4.832, 2.884, -7.944], [3.151, 5.469, -7.754], [5.806, 5.445, -7.208], [2.136, 2.907, -7.012], [3.543, 0.703, -6.956], [1.949, 4.671, -6.248], [1.637, 1.062, -6.243], [4.337, 6.209, -6.212], [4.015, 2.584, -6.216], [3.857, 4.351, -5.48], [2.435, 6.557, -5.484], [5.494, 1.815, -5.257], [2.83, 1.82, -4.716], [1.199, 4.342, -4.503], [5.108, 6.549, -4.489], [1.357, 2.582, -3.738], [4.298, 1.05, -3.738], [4.627, 4.682, -3.738], [1.687, 6.214, -3.738], [0.873, 0.713, -2.982], [4.781, 2.919, -2.982], [3.157, 5.448, -2.76], [5.819, 5.448, -2.225], [3.536, 0.713, -2.003], [2.119, 2.919, -2.003], [4.349, 6.214, -1.246], [1.965, 4.682, -1.246], [1.635, 1.05, -1.246], [4.019, 2.582, -1.246], [3.865, 4.345, -0.489], [2.449, 6.551, -0.489], [5.49, 1.816, -0.267], [2.827, 1.816, 0.267], [1.203, 4.345, 0.489], [5.111, 6.551, 0.489], [1.357, 2.582, 1.246], [4.298, 1.05, 1.246], [4.627, 4.682, 1.246], [1.687, 6.214, 1.246], [0.873, 0.713, 2.003], [4.781, 2.919, 2.003], [3.157, 5.448, 2.225], [0.494, 5.448, 2.76], [3.536, 0.713, 2.982], [2.119, 2.919, 2.982], [4.349, 6.214, 3.738], [1.965, 4.682, 3.738], [1.635, 1.05, 3.738], [4.019, 2.582, 3.738], [3.866, 4.347, 4.493], [2.448, 6.552, 4.49], [5.49, 1.817, 4.715], [2.828, 1.816, 5.251], [1.202, 4.345, 5.47], [5.112, 6.558, 5.467], [1.356, 2.583, 6.232], [4.299, 1.053, 6.232], [1.686, 6.22, 6.224], [4.627, 4.689, 6.234], [4.782, 2.922, 6.988], [0.878, 0.717, 6.992], [3.156, 5.457, 7.206], [5.818, 5.46, 7.725], [2.114, 2.919, 7.967], [3.548, 0.719, 7.975], [4.001, 2.58, 8.716], [1.974, 4.708, 8.696], [1.651, 1.037, 8.729], [4.38, 6.214, 8.757], [3.879, 4.334, 9.468], [2.471, 6.555, 9.489], [5.483, 1.805, 9.717], [2.799, 1.814, 10.262], [1.23, 4.395, 10.41], [5.105, 6.539, 10.483], [1.288, 2.662, 11.152], [4.349, 1.038, 11.217], [4.441, 4.653, 11.286], [1.871, 6.111, 11.296], [4.965, 2.817, 13.069], [0.782, 0.392, 13.288], [3.196, 5.279, 13.351], [2.281, 2.914, 13.52], [3.444, 0.381, 13.541], [0.518, 5.257, 13.562], [1.329, 4.052, 15.602], [4.016, 4.069, 15.496], [2.866, 1.674, 15.594], [0.182, 1.668, 15.511], [5.04, 6.5, 15.596], [2.366, 6.497, 15.5], [4.729, 2.864, 17.666], [2.069, 2.876, 17.722], [0.98, 0.457, 17.637], [3.637, 0.443, 17.674], [3.179, 5.293, 17.666], [0.525, 5.283, 17.696], [2.855, 1.631, 19.779], [0.194, 1.653, 19.807], [5.073, 6.524, 19.77], [2.399, 6.506, 19.798], [1.296, 4.077, 19.823], [3.96, 4.086, 19.803]]}}], "notes_on_the_results": {"notes": ["the search could add or remove atoms at the chemical potentials given, as if from a reservoir, and the interface energy includes what that gained; had the two crystals been their only source, with pure elements left over, the same cells would give 1.46 J/m², or less if those elements reacted in turn"]}, "run_times": ["structure search with the learned potential PET-MAD, 2 runs (122 to 131 atoms): 619 to 658 s each on 16 vCPUs (AMD EPYC).", "r²SCAN relaxation in our DFT code (131 atoms): 257 s on 16 vCPUs (Intel Xeon).", "r²SCAN single point in our DFT code (131 atoms): 467 s on 16 vCPUs (AMD EPYC)."]}